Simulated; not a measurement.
{"formula": "Cu2CdGeS4", "space_group": "Pmn2_1", "property": "relaxed structure and ground state", "method": {"name": "LAK", "program": "VASP 6.6.1", "in_general": "The crystal is relaxed with density functional theory in VASP, a plane-wave PAW code, using LAK, a meta-GGA functional, with spin. DFT starts from a learned potential's guess (PET-MAD or PET-OMat) where that lies near the starting structure, and from the starting structure too where the guess goes far. A few collinear magnetic orders are tried wherever a moment survives, and the relaxation keeps the starting symmetry unless such an order lowers it. All this is at 0 K, for perfectly ordered crystals, without zero-point energy, spin–orbit coupling, a Hubbard U or long-range dispersion forces. VASP gives the energies, forces and stresses, and our own optimiser moves the atoms and the cell, with the stress corrected for the finite cutoff."}, "structure": {"cell": {"a": 7.827, "b": 6.663, "c": 6.397}, "sites": [["Cu", "4b", 0.2495, 0.1701, 0], ["Cd", "2a", 0, 0.3437, 0.4963], ["Ge", "2a", 0, 0.677, 0.9951], ["S", "2a", 0, 0.3487, 0.9013], ["S", "2a", 0, 0.7035, 0.3487], ["S", "4b", 0.2291, 0.8419, 0.8646]], "relaxed_in": "LAK", "starting_structure": "a measured one from the Crystallography Open Database", "before_relaxation": {"space_group": "Pmn2_1", "cell": {"a": 7.692, "b": 6.555, "c": 6.299}, "sites": [["Cu", "4b", 0.248, 0.176, 0], ["Cd", "2a", 0, 0.348, 0.495], ["Ge", "2a", 0, 0.679, 0.99], ["S", "2a", 0, 0.351, 0.894], ["S", "2a", 0, 0.699, 0.338], ["S", "4b", 0.226, 0.844, 0.859]]}}, "values": {"volume_Å3_per_atom": 20.85, "density_g_per_cm3": 4.38, "formation_energy_eV_per_atom": -0.586, "band_gap_eV": 0.86, "least_direct_gap_eV": 0.86, "magnetic_order": "none"}, "measured": ["Measured at an unlisted temperature: a = 7.692 Å, b = 6.555 Å and c = 6.299 Å (Parthé et al., Acta Crystallographica B 25, 1164, 1969; COD 2107119). The relaxed volume is 5.0% larger. In the measured cell, the relaxed fractional coordinates put every atom within 0.05 Å of its measured place."], "notes_on_the_results": {"notes": ["Relaxed Cu₂CdGeS₄: space group Pmn2_1, 16 atoms in the primitive cell, 20.85 Å³ per atom, 4.38 g/cm³", "Neighbours: Cu has 4 S (2 at 2.34, 1 at 2.36 and 1 at 2.37 Å) [CuS₄ tetrahedron, angles 104 to 113°]. Cd has 4 S (1 at 2.58, 1 at 2.59 and 2 at 2.60 Å) [CdS₄ tetrahedron]. Ge has 4 S (2 at 2.26 and 2 at 2.27 Å) [GeS₄ tetrahedron, angles 105 to 112°]. S1 has 1 Ge at 2.27 Å, 2 Cu at 2.37 Å and 1 Cd at 2.59 Å. S2 has 1 Ge at 2.27 Å, 2 Cu at 2.34 Å and 1 Cd at 2.58 Å. S3 has 1 Ge at 2.26 Å, 2 Cu at 2.34 and 2.36 Å and 1 Cd at 2.60 Å. The shortest Cu–Cd distance is 3.79 Å, Cu–Ge 3.82 Å, Cd–Ge 3.89 Å and Cu–Cu 3.91 Å.", "Formation energy: −0.586 eV per atom, from fcc Cu (space group Fm-3m), hcp Cd (space group P6_3/mmc), Ge (space group Fd-3m) and orthorhombic S₈ (space group Fddd).", "Magnetism: no moments survive from a start with parallel spins.", "Band gap (LAK): 0.86 eV, direct, at Γ."]}, "run_times": {"this_calculation": ["VASP, LAK single point, 2 runs (16 atoms): 3.3 min (3×3×3 k-mesh, spin-polarised, light settings) and 5.5 min (64 k-points) on 4 vCPUs (AMD EPYC).", "VASP, LAK single point (16 atoms, 72 k-points): 2.2 min on 16 vCPUs (AMD EPYC).", "The learned potential PET-OMat, finite-difference Hessian to precondition DFT's relaxation, 2 runs (16 atoms): 8 s each on 4 vCPUs (Intel Xeon).", "VASP, LAK relaxation, 2 runs (16 atoms): 9.2 min (36 k-points, 6 steps) and 10 min (3×3×3 k-mesh, 10 steps) on 16 vCPUs (AMD EPYC).", "VASP, LAK single point with band energies (16 atoms, 72 k-points, bands at 96 k-points): 7.2 min on 16 vCPUs (Intel Xeon).", "Together these used 8.3 vCPU-hours."]}}